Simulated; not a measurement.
{"formula": "Mg3Rh2Sn2", "space_group": "R-3m", "property": "electric field gradients and quadrupole couplings", "method": {"name": "r²SCAN", "program": "dft", "known_error": "In our tests on 74 crystals, 83 quadrupole couplings of various elements lay typically 10% from the measured ones, and within 25% four times in five, though small ones can be far off."}, "notes": ["The gradients are for atoms at rest. Vzz is the tensor's principal value of largest size. A coupling is the size of eQVzz/h, for the isotope's tabulated quadrupole moment Q (Stone, IAEA, INDC(NDS)-0833, 2021). A site's number counts its element's sites in the structure's order.", "Spin–orbit coupling is left out, which can move the gradients at and beside Sn. In our tests it moved some heavy elements' by next to nothing, and Bi's in Bi₂Se₃ by over half."], "caution": "Some of these results are doubtful; see the notes after them.", "structure": {"cell": {"a": 4.574, "c": 21.425}, "sites": [["Mg", "3a", 0, 0, 0], ["Mg", "6c", 0, 0, 0.1367], ["Rh", "6c", 0, 0, 0.264], ["Sn", "6c", 0, 0, 0.4005]], "relaxed_in": "r²SCAN", "starting_structure": "a calculated one from the Alexandria database"}, "values": {"sites": {"Mg1": {"Vzz_1e21_V_per_m2": 0.48, "asymmetry": 0.0, "Vzz_axis": "along c (towards a neighbouring Mg)", "isotope": "25Mg", "quadrupole_coupling_size_MHz": 2.29, "highest_NQR_line_MHz": 0.688}, "Mg2": {"Vzz_1e21_V_per_m2": -0.92, "asymmetry": 0.0, "Vzz_axis": "along c (along its bonds to Mg and Rh)", "isotope": "25Mg", "quadrupole_coupling_size_MHz": 4.41, "highest_NQR_line_MHz": 1.32}, "Rh": {"Vzz_1e21_V_per_m2": 3.28, "asymmetry": 0.0}, "Sn": {"Vzz_1e21_V_per_m2": 20.4, "asymmetry": 0.0}}}, "ground_state": {"method": "r²SCAN", "program": "dft", "energy_above_hull_meV_per_atom": 6, "magnetic_order": "none"}, "notes_on_the_results": {"notes": ["At Rh and Sn, a coarser mesh of k-points may change the gradient by up to a quarter, or by 0.04 × 10²¹ V/m² where it is small."]}, "run_times": {"this_property": ["r²SCAN single point with electric field gradients (7 atoms, 4,000 k-points): 13 s on 16 vCPUs (AMD EPYC).", "r²SCAN single point with electric field gradients (7 atoms, 1,372 k-points): 17 s on 4 vCPUs (AMD EPYC).", "Together these used 4.6 vCPU-minutes."]}}